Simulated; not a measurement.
{"formula": "ScAmSe3", "space_group": "Cmcm", "property": "electric field gradients and quadrupole couplings", "method": {"name": "r²SCAN", "program": "dft", "known_error": "In our tests on 74 crystals, none a known magnet or with a U, 83 quadrupole couplings lay typically 10% from the measured ones, but small ones can be far off, and in four salts with nearly degenerate d orbitals Fe's Mössbauer splittings were mostly 1.6 to 3 times too large."}, "notes": ["The gradients are for atoms at rest. Vzz is the tensor's principal value of largest size. A coupling is the size of eQVzz/h, for the isotope's tabulated quadrupole moment Q (Stone, IAEA, INDC(NDS)-0833, 2021). A site's number counts its element's sites in the structure's order.", "Spin–orbit coupling is left out, which can move the gradients at and beside Am. In our tests it moved some heavy elements' by next to nothing, and Bi's in Bi₂Se₃ by over half.", "The gradients are those of the magnetic state, whose order, uneven filling of the orbitals or slight distortion can give a site a gradient or an asymmetry that the structure's symmetry forbids. Where it makes a site's atoms differ, the largest is given. An NQR line leaves out the hyperfine field of that order, which would split it.", "The remaining notes are on the crystal's structure and ground state.", "Nearly all the compounds of Am from which the hull is built are copies of like elements' compounds, so a missing competing phase is likelier than usual.", "A partly filled 5f shell has several states in r²SCAN, and a calculation can end in one that is up to 0.1 eV per atom above the lowest, with another gap and another ranking of the magnetic orders. In our tests against measurement, r²SCAN bound trivalent americium too weakly, by about 0.8 eV for each Am atom, and tetravalent by 0.4. So it can make americium divalent where it really isn't.", "The ground state's moments on americium are the spins alone, without the orbital moments that spin–orbit coupling brings. In trivalent americium, the usual kind, the orbital moment cancels the spin, so americium may really have no moment.", "r²SCAN puts the filled 5f levels of americium too high and the empty ones too low, which can close a gap, and then makes its magnetic order unreliable.", "r²SCAN can give a metal moments that are too large, or that the real one lacks, and can choose the wrong order."], "caution": "Some of these results are doubtful; see the notes after them.", "structure": {"cell": {"a": 3.952, "b": 12.778, "c": 9.688}, "sites": [["Sc", "4a", 0, 0, 0], ["Am", "4c", 0, 0.2526, 0.25], ["Se", "4c", 0, 0.9196, 0.25], ["Se", "8f", 0, 0.3602, 0.5594]], "relaxed_in": "r²SCAN", "starting_structure": "a guess, made by putting other elements into another crystal's structure, with its cell estimated from like compounds, by learned potentials and a fit to DFT's volumes"}, "values": {"sites": {"Sc": {"Vzz_1e21_V_per_m2": -1.48, "asymmetry": 0.31, "Vzz_axis": "towards a neighbouring Se", "isotope": "45Sc", "quadrupole_coupling_size_MHz": 7.89, "highest_NQR_line_MHz": 1.67}, "Am": {"Vzz_1e21_V_per_m2": null}, "Se1": {"Vzz_1e21_V_per_m2": 2.48, "asymmetry": 0.36}, "Se2": {"Vzz_1e21_V_per_m2": -2.43, "asymmetry": 0.44}}}, "ground_state": {"method": "r²SCAN", "program": "dft", "energy_above_hull_meV_per_atom": 38, "magnetic_order": "ferromagnetic"}, "notes_on_the_results": {"notes": ["In 10²¹ V/m², Vzz comes out as −21.7 (asymmetry 0.56) at Am. That isn't given as a value, since the f shell may be partly filled, and this calculation can't be relied on for which of its orbitals are filled.", "At Se1 and Se2, a coarser mesh of k-points may change the gradient by up to a quarter, or by 0.04 × 10²¹ V/m² where it is small.", "The remaining notes are on the crystal's structure and ground state.", "Spin–orbit coupling takes the ground state's density of states at the Fermi level from 0.56 to 1.03 per eV per atom. So large a change may come from a sharp peak, and is then unreliable."]}, "run_times": {"this_property": ["r²SCAN single point with electric field gradients, 2 runs (10 atoms, spin-polarised): 47 s (800 k-points) and 91 s (1,800 k-points) on 16 vCPUs (AMD EPYC)."]}}